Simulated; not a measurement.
{"series": "Responses to fields and strains: AlN with n Sr on cation sites and n Zr on cation sites, in a cell of 48 formula units, stress-free", "what_changes": "the number n", "about": "These values are gathered from the members' own records, and the series may have further members that aren't given here. A pair of members is compared in the methods that have both. The methods disagree on it if two put it in opposite orders, each by more than any stated margin, and it's otherwise too close to tell if one is within that margin. Signs are counted likewise. A percentage is null where the mean size is within the margin. Agreement between methods doesn't show that they're right.", "quantities": [{"quantity": "the wurtzite phase's static permittivity along c", "methods_and_checks": ["DFT, for one domain at 0 K, from structures that the learned potential PET-MAD proposed. Each functional has its own relaxations. Against measurements, the static permittivity of stress-free cells in r²SCAN+rVV10 had errors of −35 to +15% (9 values) in AlN and its alloys."], "members": [{"member": "n = 0 (Al48N48)", "r²SCAN+rVV10": 9.15, "r²SCAN": 9.17, "PBEsol": 9.79, "LDA": 9.53, "HSE06": 9.15}, {"member": "n = 2 (Al44Sr2Zr2N48)", "r²SCAN+rVV10": 11.06, "r²SCAN": 11.12, "PBEsol": 11.7, "LDA": 11.43, "HSE06": 11.01}, {"member": "n = 4 (Al40Sr4Zr4N48)", "r²SCAN+rVV10": 11.77, "r²SCAN": 11.85, "PBEsol": 12.57, "LDA": 12.27, "HSE06": 11.73}, {"member": "n = 6 (Al36Sr6Zr6N48)", "r²SCAN+rVV10": 12.26, "r²SCAN": 12.35, "PBEsol": 13.04, "LDA": 12.79, "HSE06": 12.2}, {"member": "n = 8 (Al32Sr8Zr8N48)", "note": "No value in r²SCAN+rVV10. It had 1 of its 24 columns turn over."}, {"member": "n = 12 (Al24Sr12Zr12N48)", "r²SCAN+rVV10": 15.96, "r²SCAN": 15.98, "PBEsol": 17.08, "LDA": 16.82, "HSE06": 15.85}], "agreement": {"margin": 0.05, "all methods": {"on_each_member's_sign": {"agree": 5, "disagree": 0}, "on_each_pair's_order": {"agree": 10, "disagree": 0}}, "r²SCAN against r²SCAN+rVV10": {"on_each_member's_sign": {"agree": 5, "disagree": 0}, "on_each_pair's_order": {"agree": 10, "disagree": 0}, "mean_difference": 0.054, "mean_absolute_difference_as_percent_of_the_mean_size": 0.4, "mean_absolute_difference_in_changes_between_members_as_percent_of_their_mean_size": 1.3}, "PBEsol against r²SCAN+rVV10": {"on_each_member's_sign": {"agree": 5, "disagree": 0}, "on_each_pair's_order": {"agree": 10, "disagree": 0}, "mean_difference": 0.796, "mean_absolute_difference_as_percent_of_the_mean_size": 6.6, "mean_absolute_difference_in_changes_between_members_as_percent_of_their_mean_size": 7.6}, "LDA against r²SCAN+rVV10": {"on_each_member's_sign": {"agree": 5, "disagree": 0}, "on_each_pair's_order": {"agree": 10, "disagree": 0}, "mean_difference": 0.528, "mean_absolute_difference_as_percent_of_the_mean_size": 4.4, "mean_absolute_difference_in_changes_between_members_as_percent_of_their_mean_size": 7.6}, "HSE06 against r²SCAN+rVV10": {"on_each_member's_sign": {"agree": 5, "disagree": 0}, "on_each_pair's_order": {"agree": 10, "disagree": 0}, "mean_difference": -0.052, "mean_absolute_difference_as_percent_of_the_mean_size": 0.4, "mean_absolute_difference_in_changes_between_members_as_percent_of_their_mean_size": 1.6}}}, {"quantity": "the wurtzite phase's e33, in C/m²", "methods_and_checks": ["DFT, for one domain at 0 K, from structures that the learned potential PET-MAD proposed. Each functional has its own relaxations. Against measurements, the constants e of stress-free cells in r²SCAN+rVV10 had errors of −13 to +24% (14 values) in AlN and its alloys."], "members": [{"member": "n = 0 (Al48N48)", "r²SCAN+rVV10": 1.51, "r²SCAN": 1.46, "PBEsol": 1.59, "LDA": 1.64, "HSE06": 1.53}, {"member": "n = 2 (Al44Sr2Zr2N48)", "r²SCAN+rVV10": 1.69, "r²SCAN": 1.65, "PBEsol": 1.77, "LDA": 1.84, "HSE06": 1.71}, {"member": "n = 4 (Al40Sr4Zr4N48)", "r²SCAN+rVV10": 1.48, "r²SCAN": 1.42, "PBEsol": 1.59, "LDA": 1.67, "HSE06": 1.49}, {"member": "n = 6 (Al36Sr6Zr6N48)", "r²SCAN+rVV10": 1.38, "r²SCAN": 1.3, "PBEsol": 1.49, "LDA": 1.58, "HSE06": 1.37}, {"member": "n = 8 (Al32Sr8Zr8N48)", "note": "No value in r²SCAN+rVV10. It had 1 of its 24 columns turn over."}, {"member": "n = 12 (Al24Sr12Zr12N48)", "r²SCAN+rVV10": 1.99, "r²SCAN": 1.88, "PBEsol": 2.02, "LDA": 2.08, "HSE06": 1.86}], "agreement": {"margin": 0.015, "all methods": {"on_each_member's_sign": {"agree": 5, "disagree": 0}, "on_each_pair's_order": {"agree": 9, "disagree": 1}}, "r²SCAN against r²SCAN+rVV10": {"on_each_member's_sign": {"agree": 5, "disagree": 0}, "on_each_pair's_order": {"agree": 10, "disagree": 0}, "mean_difference": -0.068, "mean_absolute_difference_as_percent_of_the_mean_size": 4.2, "mean_absolute_difference_in_changes_between_members_as_percent_of_their_mean_size": 11.9}, "PBEsol against r²SCAN+rVV10": {"on_each_member's_sign": {"agree": 5, "disagree": 0}, "on_each_pair's_order": {"agree": 9, "disagree": 0, "too_close_to_tell": 1}, "mean_difference": 0.082, "mean_absolute_difference_as_percent_of_the_mean_size": 5.1, "mean_absolute_difference_in_changes_between_members_as_percent_of_their_mean_size": 13.3}, "LDA against r²SCAN+rVV10": {"on_each_member's_sign": {"agree": 5, "disagree": 0}, "on_each_pair's_order": {"agree": 9, "disagree": 1}, "mean_difference": 0.152, "mean_absolute_difference_as_percent_of_the_mean_size": 9.4, "mean_absolute_difference_in_changes_between_members_as_percent_of_their_mean_size": 19.6}, "HSE06 against r²SCAN+rVV10": {"on_each_member's_sign": {"agree": 5, "disagree": 0}, "on_each_pair's_order": {"agree": 10, "disagree": 0}, "mean_difference": -0.018, "mean_absolute_difference_as_percent_of_the_mean_size": 2.4, "mean_absolute_difference_in_changes_between_members_as_percent_of_their_mean_size": 23.1}}}, {"quantity": "the wurtzite phase's d33 with its plane clamped, in pm/V", "methods_and_checks": ["DFT, for one domain at 0 K, from structures that the learned potential PET-MAD proposed. Each functional has its own relaxations. Against measurements, the constants d of stress-free cells in r²SCAN+rVV10 had errors of −22 to +28% (9 values) in AlN and its alloys."], "members": [{"member": "n = 0 (Al48N48)", "r²SCAN+rVV10": 3.92, "r²SCAN": 3.81, "PBEsol": 4.48, "LDA": 4.43, "HSE06": 4.02}, {"member": "n = 2 (Al44Sr2Zr2N48)", "r²SCAN+rVV10": 5.12, "r²SCAN": 5.01, "PBEsol": 5.84, "LDA": 5.79, "HSE06": 5.25}, {"member": "n = 4 (Al40Sr4Zr4N48)", "r²SCAN+rVV10": 5.02, "r²SCAN": 4.83, "PBEsol": 5.87, "LDA": 5.88, "HSE06": 5.11}, {"member": "n = 6 (Al36Sr6Zr6N48)", "r²SCAN+rVV10": 5.34, "r²SCAN": 5.06, "PBEsol": 6.26, "LDA": 6.37, "HSE06": 5.35}, {"member": "n = 8 (Al32Sr8Zr8N48)", "note": "No value in r²SCAN+rVV10. It had 1 of its 24 columns turn over."}, {"member": "n = 12 (Al24Sr12Zr12N48)", "r²SCAN+rVV10": 14.23, "r²SCAN": 13.41, "PBEsol": 15.63, "LDA": 14.32, "HSE06": 13.24}], "agreement": {"margin": 0.05, "all methods": {"on_each_member's_sign": {"agree": 5, "disagree": 0}, "on_each_pair's_order": {"agree": 8, "disagree": 1, "too_close_to_tell": 1}}, "r²SCAN against r²SCAN+rVV10": {"on_each_member's_sign": {"agree": 5, "disagree": 0}, "on_each_pair's_order": {"agree": 9, "disagree": 0, "too_close_to_tell": 1}, "mean_difference": -0.302, "mean_absolute_difference_as_percent_of_the_mean_size": 4.5, "mean_absolute_difference_in_changes_between_members_as_percent_of_their_mean_size": 7.6}, "PBEsol against r²SCAN+rVV10": {"on_each_member's_sign": {"agree": 5, "disagree": 0}, "on_each_pair's_order": {"agree": 9, "disagree": 0, "too_close_to_tell": 1}, "mean_difference": 0.89, "mean_absolute_difference_as_percent_of_the_mean_size": 13.2, "mean_absolute_difference_in_changes_between_members_as_percent_of_their_mean_size": 9.0}, "LDA against r²SCAN+rVV10": {"on_each_member's_sign": {"agree": 5, "disagree": 0}, "on_each_pair's_order": {"agree": 9, "disagree": 1}, "mean_difference": 0.632, "mean_absolute_difference_as_percent_of_the_mean_size": 9.4, "mean_absolute_difference_in_changes_between_members_as_percent_of_their_mean_size": 10.6}, "HSE06 against r²SCAN+rVV10": {"on_each_member's_sign": {"agree": 5, "disagree": 0}, "on_each_pair's_order": {"agree": 10, "disagree": 0}, "mean_difference": -0.132, "mean_absolute_difference_as_percent_of_the_mean_size": 3.9, "mean_absolute_difference_in_changes_between_members_as_percent_of_their_mean_size": 11.1}}}, {"quantity": "the wurtzite phase's thickness coupling kt², in %", "methods_and_checks": ["DFT, for one domain at 0 K, from structures that the learned potential PET-MAD proposed. Each functional has its own relaxations. Against measurements, the coupling of stress-free cells in r²SCAN+rVV10 had errors of −4 to +94% (7 values) in AlN and its alloys."], "members": [{"member": "n = 0 (Al48N48)", "r²SCAN+rVV10": 6.8, "r²SCAN": 6.4, "PBEsol": 7.6, "LDA": 7.9, "HSE06": 7.1}, {"member": "n = 2 (Al44Sr2Zr2N48)", "r²SCAN+rVV10": 8.1, "r²SCAN": 7.7, "PBEsol": 9.1, "LDA": 9.5, "HSE06": 8.4}, {"member": "n = 4 (Al40Sr4Zr4N48)", "r²SCAN+rVV10": 6.7, "r²SCAN": 6.1, "PBEsol": 7.7, "LDA": 8.3, "HSE06": 6.8}, {"member": "n = 6 (Al36Sr6Zr6N48)", "r²SCAN+rVV10": 6.4, "r²SCAN": 5.7, "PBEsol": 7.5, "LDA": 8.2, "HSE06": 6.3}, {"member": "n = 8 (Al32Sr8Zr8N48)", "note": "No value in r²SCAN+rVV10. It had 1 of its 24 columns turn over."}, {"member": "n = 12 (Al24Sr12Zr12N48)", "r²SCAN+rVV10": 16.7, "r²SCAN": 15.1, "PBEsol": 17.3, "LDA": 16.7, "HSE06": 15.0}], "agreement": {"margin": 0.15, "all methods": {"on_each_member's_sign": {"agree": 5, "disagree": 0}, "on_each_pair's_order": {"agree": 7, "disagree": 2, "too_close_to_tell": 1}}, "r²SCAN against r²SCAN+rVV10": {"on_each_member's_sign": {"agree": 5, "disagree": 0}, "on_each_pair's_order": {"agree": 9, "disagree": 0, "too_close_to_tell": 1}, "mean_difference": -0.74, "mean_absolute_difference_as_percent_of_the_mean_size": 8.3, "mean_absolute_difference_in_changes_between_members_as_percent_of_their_mean_size": 12.3}, "PBEsol against r²SCAN+rVV10": {"on_each_member's_sign": {"agree": 5, "disagree": 0}, "on_each_pair's_order": {"agree": 8, "disagree": 0, "too_close_to_tell": 2}, "mean_difference": 0.9, "mean_absolute_difference_as_percent_of_the_mean_size": 10.1, "mean_absolute_difference_in_changes_between_members_as_percent_of_their_mean_size": 5.5}, "LDA against r²SCAN+rVV10": {"on_each_member's_sign": {"agree": 5, "disagree": 0}, "on_each_pair's_order": {"agree": 7, "disagree": 1, "too_close_to_tell": 2}, "mean_difference": 1.18, "mean_absolute_difference_as_percent_of_the_mean_size": 13.2, "mean_absolute_difference_in_changes_between_members_as_percent_of_their_mean_size": 18.6}, "HSE06 against r²SCAN+rVV10": {"on_each_member's_sign": {"agree": 5, "disagree": 0}, "on_each_pair's_order": {"agree": 9, "disagree": 0, "too_close_to_tell": 1}, "mean_difference": -0.22, "mean_absolute_difference_as_percent_of_the_mean_size": 5.6, "mean_absolute_difference_in_changes_between_members_as_percent_of_their_mean_size": 20.0}}}, {"quantity": "the wurtzite phase's C33, in GPa", "methods_and_checks": ["DFT, for one domain at 0 K, from structures that the learned potential PET-MAD proposed. Each functional has its own relaxations. Against measurements, the stiffness of stress-free cells in r²SCAN+rVV10 had errors of −16 to +14% (19 values) in AlN and its alloys."], "members": [{"member": "n = 0 (Al48N48)", "r²SCAN+rVV10": 384.0, "r²SCAN": 384.0, "PBEsol": 354.0, "LDA": 371.0, "HSE06": 381.0}, {"member": "n = 2 (Al44Sr2Zr2N48)", "r²SCAN+rVV10": 329.0, "r²SCAN": 329.0, "PBEsol": 303.0, "LDA": 317.0, "HSE06": 326.0}, {"member": "n = 4 (Al40Sr4Zr4N48)", "r²SCAN+rVV10": 295.0, "r²SCAN": 295.0, "PBEsol": 271.0, "LDA": 283.0, "HSE06": 292.0}, {"member": "n = 6 (Al36Sr6Zr6N48)", "r²SCAN+rVV10": 258.0, "r²SCAN": 257.0, "PBEsol": 238.0, "LDA": 248.0, "HSE06": 255.0}, {"member": "n = 8 (Al32Sr8Zr8N48)", "note": "No value in r²SCAN+rVV10. It had 1 of its 24 columns turn over."}, {"member": "n = 12 (Al24Sr12Zr12N48)", "r²SCAN+rVV10": 140.0, "r²SCAN": 140.0, "PBEsol": 129.0, "LDA": 145.0, "HSE06": 141.0}], "agreement": {"margin": 1.5, "all methods": {"on_each_member's_sign": {"agree": 5, "disagree": 0}, "on_each_pair's_order": {"agree": 10, "disagree": 0}}, "r²SCAN against r²SCAN+rVV10": {"on_each_member's_sign": {"agree": 5, "disagree": 0}, "on_each_pair's_order": {"agree": 10, "disagree": 0}, "mean_difference": -0.2, "mean_absolute_difference_as_percent_of_the_mean_size": 0.1, "mean_absolute_difference_in_changes_between_members_as_percent_of_their_mean_size": 0.4}, "PBEsol against r²SCAN+rVV10": {"on_each_member's_sign": {"agree": 5, "disagree": 0}, "on_each_pair's_order": {"agree": 10, "disagree": 0}, "mean_difference": -22.2, "mean_absolute_difference_as_percent_of_the_mean_size": 7.9, "mean_absolute_difference_in_changes_between_members_as_percent_of_their_mean_size": 7.9}, "LDA against r²SCAN+rVV10": {"on_each_member's_sign": {"agree": 5, "disagree": 0}, "on_each_pair's_order": {"agree": 10, "disagree": 0}, "mean_difference": -8.4, "mean_absolute_difference_as_percent_of_the_mean_size": 3.7, "mean_absolute_difference_in_changes_between_members_as_percent_of_their_mean_size": 6.8}, "HSE06 against r²SCAN+rVV10": {"on_each_member's_sign": {"agree": 5, "disagree": 0}, "on_each_pair's_order": {"agree": 10, "disagree": 0}, "mean_difference": -2.2, "mean_absolute_difference_as_percent_of_the_mean_size": 0.9, "mean_absolute_difference_in_changes_between_members_as_percent_of_their_mean_size": 1.4}}}]}